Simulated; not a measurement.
{"formula": "Bi12SiO20", "space_group": "I23", "property": "point defect", "of": {"defect": "interstitial O"}, "method": {"name": "HSE06 supercell at one k-point, with the atoms held where r²SCAN left them after a search in PBEsol, and corrected for its size", "program": "VASP 6.6.1, with our DFT code for the band gap and the permittivities, and pydefect 0.10.1 for the correction", "known_error": "This sort of defect wasn't checked systematically, but donors' levels deeper than 0.1 eV were 0.3 eV from measured ones on average, and anion vacancies' 0.5 eV."}, "notes": ["Only its likeliest places were calculated, so a lower one may have been missed. Only the nearest neighbours are listed, so longer bonds may be left out.", "In such a compound of Bi, HSE06's gap may be too wide as well as too narrow, and the levels' depths err with it.", "The remaining notes are on the crystal's structure and ground state.", "With spin–orbit coupling a gap in r²SCAN is usually too narrow, so it needn't be nearer the real one than the gap without."], "caution": "Some of these results are doubtful; see the notes after them.", "values": {"host_band_gap_eV": 3.61, "stable_charges": [2, 0, -2], "transition_levels": [{"charges": "+2/0", "above_valence_band_eV": 0.82, "below_conduction_band_eV": 2.79}, {"charges": "0/-2", "above_valence_band_eV": 1.54, "below_conduction_band_eV": 2.06}]}, "structure": {"cell": {"a": 10.147}, "sites": [["Bi", "24f", 0.0162, 0.1759, 0.3178], ["Si", "2a", 0, 0, 0], ["O", "8c", 0.1972, 0.1972, 0.1972], ["O", "8c", 0.4061, 0.4061, 0.4061], ["O", "24f", 0.0136, 0.3667, 0.7503]], "relaxed_in": "r²SCAN", "starting_structure": "a measured one from the Crystallography Open Database"}, "ground_state": {"method": "r²SCAN", "program": "our DFT code", "energy_above_hull_meV_per_atom": 0, "magnetic_order": "none"}, "notes_on_the_results": {"notes": ["Charges from +2 to −2 were calculated, in a supercell of 66 atoms whose images lie 10.1 Å apart. There, at one mean-value k-point, away from Γ, VASP relaxed 14 defect structures with PBEsol, and then, with r²SCAN, the best at each charge that the defect held. A relaxation stops, often at its first step in the second functional, once it is predicted to gain under 4 meV more in the first or 8 meV in the second, and that gain is counted. One that runs out of steps may have up to 50 meV left. The size correction (after Kumagai and Oba) uses a static permittivity of 42.", "VASP then ran HSE06 on six of the defect's structures and on the perfect cell, with the atoms held. Those are the states that were stable in r²SCAN or might become so, and the hybrid hasn't tested any other charge. The valence-band top is the perfect cell's highest level, moved by r²SCAN's step from its k-point to the true top, and the gap of 3.6 eV is HSE06's by our DFT code. These values leave out spin–orbit coupling, which narrows the ground state's gap by 0.35 eV.", "As the Fermi level rises through the gap, the defect's charge goes from +2 to 0, then −2. (+2/0) lies 0.82 eV above the valence-band top and 2.79 eV below the conduction-band bottom. It takes more than one electron at once (negative U), and there the charge +1 lies 0.39 eV higher. (0/−2) lies 1.54 eV above the valence-band top and 2.06 eV below the conduction-band bottom. It takes more than one electron at once (negative U), and there the charge −1 lies 0.14 eV higher.", "Counting from the valence-band top, the study from r²SCAN's energies, in the same gap, has (+2/0) at 0.93 eV; (0/−2) at 1.44 eV.", "At a charge of −2, it has 4 Bi at 2.40 Å and 5 O at 2.92 Å. At a charge of 0, it has 1 O at 1.47 Å. At a charge of +2, it has 2 Bi at 2.08 Å.", "At a charge of 0, HSE06 leaves a force of 1.4 eV/Å, net of any in the perfect cell, on an atom, so that state might gain up to some tenths of an eV by relaxing.", "The remaining notes are on the crystal's structure and ground state.", "The ground state's band edges weren't searched for again with spin–orbit coupling, so its gap with that may be too wide.", "Without spin–orbit coupling, a wide gap in r²SCAN of an oxide of Bi is typically within about 10% of the measured edge of absorption."]}, "run_times": {"this_property": ["Our DFT code, r²SCAN single point (33 atoms, 5×5×5 k-mesh): 23 s on 16 vCPUs (AMD EPYC).", "Our DFT code, HSE06 single point with band energies (33 atoms, 3×3×3 k-mesh, bands at 2 k-points): 2.2 min on 16 vCPUs (AMD EPYC).", "Our DFT code, r²SCAN single point with band energies (33 atoms, 32 k-points, bands at 4 k-points): 27 s on 4 vCPUs (AMD EPYC).", "Our DFT code, r²SCAN DFPT Γ-point phonons, permittivity and Born charges with their ground state (33 atoms, 3×3×3 k-mesh, further k-points of its own for the field's response): 2.7 min on 16 vCPUs (AMD EPYC).", "pydefect, finite-size charge corrections, 28 runs: 2 to 5 s each on 4 vCPUs, summing to 70 s.", "Its runs, timed or not, include those on the perfect crystal, and the semilocal search for the defect's structures."]}}